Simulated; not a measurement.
{"formula": "KPtUS3", "space_group": "Cmcm", "property": "plasma frequency and Fermi velocity", "method": {"name": "r²SCAN", "program": "The DFT code and BoltzTraP2 26.3.1", "known_error": "In our tests on 28 metals, its plasma frequencies missed the measured ones by 13% in the median and were mostly too high, most of all in the magnets Fe and FeSn, at 1.7 and 2.6 times the measured."}, "notes": ["BoltzTraP2 interpolated the bands from 480 irreducible k-points. The sums over the Fermi surface are at 300 K, without spin–orbit coupling. The plasma frequency is Drude's, unscreened. All electrons are taken to have one mean free path λ, which isn't calculated. Correlations that make electrons heavier are left out.", "In reality an actinide's 5f bands are much changed by spin–orbit coupling and by correlation, which are left out, so these figures are only a rough guide wherever those bands reach the Fermi level.", "These are the figures of the magnetic order that is given, and can change much with that order.", "The remaining notes are on the crystal's structure and ground state.", "A partly filled 5f shell has several states in r²SCAN, and a calculation can end in one that is up to 0.1 eV per atom above the lowest, with another gap and another ranking of the magnetic orders.", "The ground state's moments on uranium are the spins alone, without the orbital moments that spin–orbit coupling brings. The real moments on uranium, and their order, may be quite different, or they may vanish.", "r²SCAN puts the filled 5f levels of uranium too high and the empty ones too low, which can close a gap.", "r²SCAN can give a metal moments that are too large, or that the real one lacks, and can choose the wrong order."], "caution": "Some of these results are doubtful; see the notes after them.", "values": {"plasma_frequency_eV": 1.7, "rms_fermi_velocity_1e5_m_per_s": 2.47, "resistivity_times_mean_free_path_1e-16_ohm_m2": 43.9, "lowest_plasma_frequency_eV": 0.06, "highest_plasma_frequency_eV": 2.57, "resistivity_times_mean_free_path_along_best_axis_1e-16_ohm_m2": 19.3, "resistivity_times_mean_free_path_along_worst_axis_1e-16_ohm_m2": null}, "structure": {"cell": {"a": 3.908, "b": 14.187, "c": 10.222}, "sites": [["K", "4c", 0, 0.2539, 0.25], ["Pt", "4c", 0, 0.533, 0.25], ["U", "4a", 0, 0, 0], ["S", "4c", 0, 0.9361, 0.25], ["S", "8f", 0, 0.3725, 0.553]], "relaxed_in": "r²SCAN", "starting_structure": "a calculated one from the Open Quantum Materials Database"}, "ground_state": {"method": "r²SCAN", "program": "dft", "energy_above_hull_meV_per_atom": 51, "magnetic_order": "antiferromagnetic", "kind_of_order_is_decided_in_this_method": false}, "notes_on_the_results": {"notes": ["The plasma frequency is 2.57 eV along a, 1.43 along c and 0.06 along b, with a root mean square of 1.70. On their own k-mesh, these sums have 0.43 states per eV and atom at the Fermi level.", "The resistivity times λ is 19.3 × 10⁻¹⁶ Ω m² along a, 60.8 along c and 12000 along b, with a harmonic mean of 43.9. A product of over 999 isn't given as a value, since it is only rough, and the k-mesh's noise can make it far too low.", "A plasma frequency under 0.2 eV may be mostly the k-mesh's noise.", "The remaining notes are on the crystal's structure and ground state.", "The magnetic order is undecided, since the lowest states are too close to rank with confidence."]}, "run_times": {"this_property": ["r²SCAN single point with band energies, 8 runs (24 atoms, 160 k-points, spin-polarised): from 40 s (bands at 36 k-points) to 2.5 min (bands at 189 k-points) on 16 vCPUs, summing to 12 min.", "BoltzTraP2, band interpolation and Boltzmann transport, 4 runs (24 atoms, 22 bands): from 4 s (36 irreducible k-points) to 7 s (480 irreducible k-points) on 4 vCPUs (Intel Xeon), summing to 22 s.", "Together these used 3.2 vCPU-hours."]}}